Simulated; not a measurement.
{"material": "Al₀.₃₇₅Ga₀.₆₂₅P₀.₆₈₇₅Sb₀.₃₁₂₅/Ge on Ge(110)", "family": "junctions between semiconductors of different families", "design": {"substrate": "Ge", "face": "110", "first": "Al0.375Ga0.625P0.6875Sb0.3125", "second": "Ge"}, "junction": "Al₀.₃₇₅Ga₀.₆₂₅P₀.₆₈₇₅Sb₀.₃₁₂₅/Ge on Ge(110)", "substrate": "Ge", "face": "110", "method": "VASP. Each layer is strained to the substrate's lattice and relaxed in r²SCAN+rVV10. Its band edges are HSE06's, plus the shift that spin–orbit coupling gives the valence edge in r²SCAN. A superlattice of the two, relaxed in r²SCAN, lines them up. An alloy's conduction edge is the centre of its lowest unfolded valley. Its valence edge comes from the centre of its cell's three top levels, split again by the standard three-band formula, with its parents' calculated splitting under this strain and the cell's own strength of spin–orbit coupling.", "check_against_measurements": {"summary": "Against 14 measured junctions between families, the barrier for holes missed by 0.38 eV on average and by up to 0.75. Ten have germanium or its tin alloy as one side, six of them from one laboratory, and all ten steps came out too large in size. Only two join a III–V to a II–VI, and both came out about 0.2 eV too small. The other two, with silicon and copper chloride, came out 0.6 eV too small, and silicon-rich layers were left out of these rules after that was seen. Ten were measured on (001), where the offset depends on the interface's make-up, and all were calculated on (110). Barriers for electrons missed by 0.34 on average, their changes were no better than predicting none, and the gaps weren't scored.", "properties": {"barrier for holes": {"bar": "missed, with values 0.38 eV off on average against a bar of 0.34, though its error in a change is 0.17 where predicting no change has 0.49", "least_change_taken_as_resolved": "0.65 eV"}}, "failed": {"barrier for electrons": "an error in a change of 0.34 eV, against a bar of 0.17 and 0.33 for predicting no change"}}, "limits": "The atoms are at rest and the interfaces abrupt. Each layer is taken as coherent and uniform, whether or not it could be grown so. This method's gaps are mostly too small, by up to about 0.3 eV in cubic III–V compounds, 0.5 in cubic II–VI ones and 0.9 in ZnO, so it can close a narrow gap that is really open. Real interfaces between families mix and dope each other, which is left out. Against the centre of the top levels in cells of 256 atoms, in r²SCAN without spin–orbit coupling, an alloy's valence edge was mostly within 0.04 eV, but up to 0.12 too low in alloys of very unlike anions, whose highest, partly localised level lay up to 0.18 above it. The small cell also mixes the valleys, so the conduction edge can lie 0.3 eV above the cell's lowest level, and is then uncertain by about 0.1.", "definition": "A barrier is the step in energy that a carrier meets in passing from the first layer into the second, as the mean of the superlattice's two interfaces. For electrons it is the second layer's conduction edge less the first's, and for holes the first layer's valence edge less the second's.", "barriers_eV": {"HSE06": {"electrons": -0.201, "holes": -0.621}, "HSE06 with spin–orbit coupling": {"electrons": -0.201, "holes": -0.6}}, "alignment_as_calculated": "of type I, with both carriers in the second layer, though its smaller barrier is near enough to zero for the method's error to change the type", "first_layer": {"material": "Al0.375Ga0.625P0.6875Sb0.3125", "cell": "one special quasirandom structure of 32 atoms", "unstrained_a_by_Vegards_law_A": 5.66, "mean_strain_in_plane_percent": -0.18, "strain_along_growth_axis_percent": 0.08, "mean_tensile_stress_in_plane_GPa": -0.2, "mean_bond_lengths_A": {"Al–P": 2.386, "Al–Sb": 2.599, "Ga–P": 2.393, "Ga–Sb": 2.584}, "band_gap_eV": {"HSE06": 1.634, "HSE06 with spin–orbit coupling": 1.518}, "HSE06_valleys_above_conduction_edge_eV": {"X": [0.07, 0.06, 0.0], "Δ": [0.08, 0.08, 0.01], "L": [0.28, 0.25, 0.3, 0.3], "Γ": [0.49]}, "splitting_of_top_two_valence_bands_from_its_parents_under_this_strain_eV": 0.015, "small_cells_own_highest_level_above_the_valence_edge_eV": 0.1, "structure_before_relaxing": {"cell_A": [[7.99, 0.0, 0.0], [0.0, 11.3, 0.0], [0.0, 0.0, 8.013]], "symbols": ["Al", "Sb", "Al", "P", "Ga", "P", "Al", "Sb", "Al", "P", "Ga", "Sb", "Al", "P", "Ga", "P", "Ga", "Sb", "Ga", "P", "Ga", "Sb", "Ga", "P", "Al", "P", "Ga", "P", "Ga", "P", "Ga", "P"], "positions_A": [[0.0, 0.0, 1.002], [0.0, 1.412, 3.005], [1.998, 2.825, 3.005], [1.998, 4.238, 1.002], [0.0, 0.0, 5.008], [0.0, 1.412, 7.011], [1.998, 2.825, 7.011], [1.998, 4.238, 5.008], [0.0, 5.65, 1.002], [0.0, 7.062, 3.005], [1.998, 8.475, 3.005], [1.998, 9.888, 1.002], [0.0, 5.65, 5.008], [0.0, 7.062, 7.011], [1.998, 8.475, 7.011], [1.998, 9.888, 5.008], [3.995, 0.0, 1.002], [3.995, 1.412, 3.005], [5.993, 2.825, 3.005], [5.993, 4.238, 1.002], [3.995, 0.0, 5.008], [3.995, 1.412, 7.011], [5.993, 2.825, 7.011], [5.993, 4.238, 5.008], [3.995, 5.65, 1.002], [3.995, 7.062, 3.005], [5.993, 8.475, 3.005], [5.993, 9.888, 1.002], [3.995, 5.65, 5.008], [3.995, 7.062, 7.011], [5.993, 8.475, 7.011], [5.993, 9.888, 5.008]]}, "structure_after_relaxing": {"cell_A": [[7.99, 0.0, 0.0], [0.0, 11.3, 0.0], [0.0, 0.0, 8.011]], "symbols": ["Al", "Sb", "Al", "P", "Ga", "P", "Al", "Sb", "Al", "P", "Ga", "Sb", "Al", "P", "Ga", "P", "Ga", "Sb", "Ga", "P", "Ga", "Sb", "Ga", "P", "Al", "P", "Ga", "P", "Ga", "P", "Ga", "P"], "positions_A": [[-0.181, -0.025, 0.85], [-0.046, 1.41, 3.004], [2.0, 2.97, 2.816], [1.973, 4.387, 0.943], [-0.009, -0.122, 5.122], [-0.074, 1.414, 6.996], [1.835, 2.82, 7.157], [1.995, 4.325, 5.025], [-0.023, 5.728, 0.998], [-0.038, 7.059, 3.004], [1.984, 8.338, 3.133], [1.987, 9.808, 0.994], [-0.133, 5.811, 5.01], [-0.041, 7.061, 7.012], [2.004, 8.305, 6.908], [1.971, 9.755, 5.043], [4.197, -0.166, 1.009], [4.043, 1.4, 3.02], [5.996, 3.095, 3.034], [6.01, 4.352, 0.98], [3.99, -0.251, 5.025], [4.02, 1.4, 7.014], [6.089, 2.971, 6.983], [6.028, 4.363, 5.033], [4.014, 5.704, 0.978], [4.039, 7.061, 3.014], [6.019, 8.454, 3.004], [6.041, 9.74, 0.981], [4.148, 5.766, 5.031], [4.041, 7.062, 7.006], [5.994, 8.43, 7.016], [6.012, 9.775, 5.032]]}}, "second_layer": {"material": "Ge", "cell": "four atoms", "unstrained_a_by_Vegards_law_A": 5.65, "mean_strain_in_plane_percent": 0.0, "strain_along_growth_axis_percent": -0.0, "mean_tensile_stress_in_plane_GPa": -0.1, "mean_bond_lengths_A": {"Ge–Ge": 2.447}, "band_gap_eV": {"HSE06": 0.812, "HSE06 with spin–orbit coupling": 0.716}, "HSE06_valleys_above_conduction_edge_eV": {"L": [-0.0, -0.0, 0.0, 0.0], "Γ": [0.09], "Δ": [0.24, 0.24, 0.24], "X": [0.44, 0.44, 0.44]}, "r2SCAN_splitting_of_top_two_valence_bands_eV": 0.0, "structure_before_relaxing": {"cell_A": [[3.995, 0.0, 0.0], [0.0, 5.65, 0.0], [0.0, 0.0, 3.995]], "symbols": ["Ge", "Ge", "Ge", "Ge"], "positions_A": [[0.0, 0.0, 0.999], [0.0, 1.412, 2.996], [1.998, 2.825, 2.996], [1.998, 4.238, 0.999]]}, "structure_after_relaxing": {"cell_A": [[3.995, 0.0, 0.0], [0.0, 5.65, 0.0], [0.0, 0.0, 3.995]], "symbols": ["Ge", "Ge", "Ge", "Ge"], "positions_A": [[0.0, 0.0, 0.999], [0.0, 1.412, 2.996], [1.998, 2.825, 2.996], [1.998, 4.238, 0.999]]}}, "superlattice_before_relaxing": {"cell_A": [[7.99, 0.0, 0.0], [0.0, 11.3, 0.0], [0.0, 0.0, 32.002]], "symbols": ["Al", "Sb", "Al", "P", "Ga", "P", "Al", "Sb", "Al", "P", "Ga", "Sb", "Al", "P", "Ga", "P", "Ga", "Sb", "Ga", "P", "Ga", "Sb", "Ga", "P", "Al", "P", "Ga", "P", "Ga", "P", "Ga", "P", "Al", "Sb", "Al", "P", "Ga", "P", "Al", "Sb", "Al", "P", "Ga", "Sb", "Al", "P", "Ga", "P", "Ga", "Sb", "Ga", "P", "Ga", "Sb", "Ga", "P", "Al", "P", "Ga", "P", "Ga", "P", "Ga", "P", "Ge", "Ge", "Ge", "Ge", "Ge", "Ge", "Ge", "Ge", "Ge", "Ge", "Ge", "Ge", "Ge", "Ge", "Ge", "Ge", "Ge", "Ge", "Ge", "Ge", "Ge", "Ge", "Ge", "Ge", "Ge", "Ge", "Ge", "Ge", "Ge", "Ge", "Ge", "Ge", "Ge", "Ge", "Ge", "Ge", "Ge", "Ge", "Ge", "Ge", "Ge", "Ge", "Ge", "Ge", "Ge", "Ge", "Ge", "Ge", "Ge", "Ge", "Ge", "Ge", "Ge", "Ge", "Ge", "Ge", "Ge", "Ge", "Ge", "Ge", "Ge", "Ge", "Ge", "Ge"], "positions_A": [[7.809, 11.275, 0.85], [7.945, 1.41, 3.004], [2.0, 2.97, 2.816], [1.973, 4.387, 0.943], [7.981, 11.178, 5.122], [7.916, 1.414, 6.996], [1.835, 2.82, 7.157], [1.995, 4.325, 5.025], [7.967, 5.728, 0.998], [7.952, 7.059, 3.004], [1.984, 8.338, 3.133], [1.987, 9.808, 0.994], [7.857, 5.811, 5.01], [7.949, 7.061, 7.012], [2.004, 8.305, 6.908], [1.971, 9.755, 5.043], [4.197, 11.134, 1.009], [4.043, 1.4, 3.02], [5.996, 3.095, 3.034], [6.01, 4.352, 0.98], [3.99, 11.049, 5.025], [4.02, 1.4, 7.014], [6.089, 2.971, 6.983], [6.028, 4.363, 5.033], [4.014, 5.704, 0.978], [4.039, 7.061, 3.014], [6.019, 8.454, 3.004], [6.041, 9.74, 0.981], [4.148, 5.766, 5.031], [4.041, 7.062, 7.006], [5.994, 8.43, 7.016], [6.012, 9.775, 5.032], [7.809, 11.275, 8.861], [7.945, 1.41, 11.015], [2.0, 2.97, 10.827], [1.973, 4.387, 8.954], [7.981, 11.178, 13.133], [7.916, 1.414, 15.007], [1.835, 2.82, 15.168], [1.995, 4.325, 13.036], [7.967, 5.728, 9.009], [7.952, 7.059, 11.015], [1.984, 8.338, 11.144], [1.987, 9.808, 9.005], [7.857, 5.811, 13.021], [7.949, 7.061, 15.023], [2.004, 8.305, 14.919], [1.971, 9.755, 13.054], [4.197, 11.134, 9.02], [4.043, 1.4, 11.031], [5.996, 3.095, 11.045], [6.01, 4.352, 8.991], [3.99, 11.049, 13.036], [4.02, 1.4, 15.025], [6.089, 2.971, 14.994], [6.028, 4.363, 13.044], [4.014, 5.704, 8.989], [4.039, 7.061, 11.025], [6.019, 8.454, 11.014], [6.041, 9.74, 8.992], [4.148, 5.766, 13.042], [4.041, 7.062, 15.017], [5.994, 8.43, 15.027], [6.012, 9.775, 13.043], [7.99, 0.0, 17.021], [7.99, 1.412, 19.018], [1.998, 2.825, 19.018], [1.998, 4.238, 17.021], [7.99, 0.0, 21.016], [7.99, 1.412, 23.013], [1.998, 2.825, 23.013], [1.998, 4.238, 21.016], [7.99, 0.0, 25.011], [7.99, 1.412, 27.008], [1.998, 2.825, 27.008], [1.998, 4.238, 25.011], [7.99, 0.0, 29.006], [7.99, 1.412, 31.004], [1.998, 2.825, 31.004], [1.998, 4.238, 29.006], [7.99, 5.65, 17.021], [7.99, 7.062, 19.018], [1.998, 8.475, 19.018], [1.998, 9.888, 17.021], [7.99, 5.65, 21.016], [7.99, 7.062, 23.013], [1.998, 8.475, 23.013], [1.998, 9.888, 21.016], [7.99, 5.65, 25.011], [7.99, 7.062, 27.008], [1.998, 8.475, 27.008], [1.998, 9.888, 25.011], [7.99, 5.65, 29.006], [7.99, 7.062, 31.004], [1.998, 8.475, 31.004], [1.998, 9.888, 29.006], [3.995, 0.0, 17.021], [3.995, 1.412, 19.018], [5.993, 2.825, 19.018], [5.993, 4.238, 17.021], [3.995, 0.0, 21.016], [3.995, 1.412, 23.013], [5.993, 2.825, 23.013], [5.993, 4.238, 21.016], [3.995, 0.0, 25.011], [3.995, 1.412, 27.008], [5.993, 2.825, 27.008], [5.993, 4.238, 25.011], [3.995, 0.0, 29.006], [3.995, 1.412, 31.004], [5.993, 2.825, 31.004], [5.993, 4.238, 29.006], [3.995, 5.65, 17.021], [3.995, 7.062, 19.018], [5.993, 8.475, 19.018], [5.993, 9.888, 17.021], [3.995, 5.65, 21.016], [3.995, 7.062, 23.013], [5.993, 8.475, 23.013], [5.993, 9.888, 21.016], [3.995, 5.65, 25.011], [3.995, 7.062, 27.008], [5.993, 8.475, 27.008], [5.993, 9.888, 25.011], [3.995, 5.65, 29.006], [3.995, 7.062, 31.004], [5.993, 8.475, 31.004], [5.993, 9.888, 29.006]]}, "superlattice_after_relaxing": {"cell_A": [[7.99, 0.0, 0.0], [0.0, 11.3, 0.0], [0.0, 0.0, 32.002]], "symbols": ["Al", "Sb", "Al", "P", "Ga", "P", "Al", "Sb", "Al", "P", "Ga", "Sb", "Al", "P", "Ga", "P", "Ga", "Sb", "Ga", "P", "Ga", "Sb", "Ga", "P", "Al", "P", "Ga", "P", "Ga", "P", "Ga", "P", "Al", "Sb", "Al", "P", "Ga", "P", "Al", "Sb", "Al", "P", "Ga", "Sb", "Al", "P", "Ga", "P", "Ga", "Sb", "Ga", "P", "Ga", "Sb", "Ga", "P", "Al", "P", "Ga", "P", "Ga", "P", "Ga", "P", "Ge", "Ge", "Ge", "Ge", "Ge", "Ge", "Ge", "Ge", "Ge", "Ge", "Ge", "Ge", "Ge", "Ge", "Ge", "Ge", "Ge", "Ge", "Ge", "Ge", "Ge", "Ge", "Ge", "Ge", "Ge", "Ge", "Ge", "Ge", "Ge", "Ge", "Ge", "Ge", "Ge", "Ge", "Ge", "Ge", "Ge", "Ge", "Ge", "Ge", "Ge", "Ge", "Ge", "Ge", "Ge", "Ge", "Ge", "Ge", "Ge", "Ge", "Ge", "Ge", "Ge", "Ge", "Ge", "Ge", "Ge", "Ge", "Ge", "Ge", "Ge", "Ge", "Ge", "Ge"], "positions_A": [[7.808, 11.188, 0.891], [7.937, 1.313, 3.052], [2.002, 2.844, 2.816], [2.003, 4.29, 0.968], [7.983, 11.098, 5.163], [7.918, 1.336, 7.029], [1.833, 2.744, 7.141], [1.989, 4.246, 5.003], [7.982, 5.624, 1.071], [7.948, 7.001, 3.037], [1.994, 8.267, 3.143], [2.018, 9.794, 1.024], [7.86, 5.746, 5.037], [7.953, 6.99, 7.037], [2.004, 8.237, 6.928], [1.97, 9.68, 5.058], [4.181, 11.21, 0.834], [4.051, 1.296, 2.994], [5.99, 2.994, 3.088], [5.991, 4.281, 1.065], [3.991, 10.965, 5.018], [4.02, 1.325, 7.009], [6.092, 2.891, 6.996], [6.032, 4.292, 5.061], [4.007, 5.636, 1.094], [4.038, 6.989, 3.095], [5.998, 8.392, 3.011], [5.985, 9.72, 0.982], [4.144, 5.684, 5.085], [4.038, 6.988, 7.041], [5.993, 8.352, 7.022], [6.015, 9.698, 5.045], [7.813, 11.209, 8.899], [7.941, 1.349, 11.055], [1.998, 2.9, 10.814], [1.974, 4.304, 8.936], [7.984, 11.05, 13.131], [7.938, 1.268, 14.99], [1.82, 2.693, 15.072], [1.99, 4.272, 13.009], [7.971, 5.641, 9.016], [7.951, 6.973, 11.015], [1.985, 8.24, 11.141], [1.991, 9.744, 9.025], [7.859, 5.757, 13.041], [7.969, 7.076, 15.026], [2.002, 8.393, 15.035], [1.975, 9.662, 13.041], [4.2, 11.077, 9.036], [4.046, 1.342, 11.062], [5.997, 3.042, 11.036], [6.01, 4.277, 8.984], [3.996, 10.93, 13.037], [4.019, 1.306, 15.007], [6.123, 2.848, 14.935], [6.027, 4.298, 13.032], [4.014, 5.617, 9.001], [4.042, 6.974, 11.021], [6.018, 8.363, 10.981], [6.041, 9.676, 8.986], [4.14, 5.709, 13.055], [4.021, 7.068, 15.003], [5.991, 8.434, 15.034], [6.014, 9.668, 12.989], [7.975, 0.038, 17.019], [7.995, 1.519, 18.979], [1.997, 2.948, 19.011], [1.965, 4.273, 16.951], [7.988, 0.086, 20.975], [7.986, 1.496, 22.985], [1.997, 2.908, 23.03], [2.001, 4.312, 21.031], [7.989, 0.079, 24.981], [7.995, 1.488, 26.977], [1.999, 2.905, 27.017], [1.995, 4.33, 25.024], [7.99, 0.13, 29.006], [7.963, 1.493, 31.048], [2.002, 2.892, 31.031], [2.003, 4.316, 29.021], [7.989, 5.735, 16.995], [7.992, 7.134, 19.01], [1.984, 8.551, 19.009], [1.979, 9.888, 16.975], [7.99, 5.711, 20.999], [7.986, 7.142, 22.99], [1.995, 8.555, 22.993], [2.0, 9.972, 21.001], [7.988, 5.746, 25.004], [7.995, 7.153, 27.008], [1.996, 8.581, 26.999], [1.995, 9.967, 24.988], [7.986, 5.722, 28.993], [7.977, 7.036, 31.039], [2.001, 8.388, 30.852], [1.997, 9.993, 29.003], [4.004, -0.064, 17.192], [3.987, 1.512, 19.044], [5.991, 2.926, 18.972], [6.023, 4.282, 16.918], [3.994, 0.096, 21.03], [3.996, 1.497, 23.024], [5.99, 2.913, 23.009], [5.986, 4.312, 20.995], [3.995, 0.073, 24.999], [3.992, 1.488, 26.981], [5.993, 2.891, 27.013], [5.993, 4.327, 25.018], [3.998, 0.122, 28.994], [4.032, 1.49, 31.018], [5.996, 2.954, 31.041], [5.994, 4.327, 29.003], [3.995, 5.679, 16.932], [3.988, 7.129, 18.946], [6.001, 8.533, 19.025], [6.008, 9.882, 17.003], [3.992, 5.731, 20.97], [3.996, 7.145, 22.979], [5.992, 8.561, 23.012], [5.986, 9.97, 21.009], [3.995, 5.746, 24.996], [3.991, 7.157, 27.004], [5.995, 8.568, 27.041], [5.994, 9.963, 25.022], [4.005, 5.727, 28.992], [4.013, 7.036, 31.045], [5.995, 8.468, 30.977], [5.996, 10.0, 29.045]]}, "run_times": ["r²SCAN+rVV10 relaxation of a strained layer in VASP, 2 runs (4 to 32 atoms): 65 to 1,324 s each on 16 vCPUs (AMD EPYC, Intel Xeon).", "r²SCAN and HSE06 levels of a strained layer in VASP, 2 runs (4 to 32 atoms): 246 to 2,187 s each on 16 vCPUs (AMD EPYC, Intel Xeon).", "r²SCAN levels of a strained layer, without and with spin–orbit coupling, in VASP, 2 runs (4 to 32 atoms): 62 to 433 s each on 16 vCPUs (AMD EPYC, Intel Xeon).", "r²SCAN relaxation of the superlattice in VASP (128 atoms): 3,474 s on 60 vCPUs (AMD EPYC)."]}